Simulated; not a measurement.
{"formula": "TaVRh2", "space_group": "P4/mmm", "property": "magnetocrystalline anisotropy and orbital moments", "method": {"name": "r²SCAN with spin–orbit coupling, in the projected form, by second variation, summed by tetrahedra", "program": "dft", "known_error": "On 20 ferromagnetic metals in our tests, given their measured structures and orders, it had the measured easy direction for 16 and the anisotropy constant within a factor of two for 10, but another order can reverse its sign. r²SCAN has no unique form for spins that can tilt. On 60 random magnets with small cells, in the DFT code but with smearing, older PAW data and coarser k-meshes, the spin–orbit part in its multicollinear form, which we trust less, differed from the projected form's by a median of 21%, and had the other sign for 6. In the projected form, second variation came within 10% of self-consistent runs for 56 of the 58 of those that had both."}, "notes": ["With so heavy an element, second variation can be a third off a self-consistent result.", "The anisotropy is for 0 K, and includes the dipolar energy. We haven't tested the orbital moments against measurements.", "The remaining notes are on the crystal's structure and ground state.", "A non-collinear magnetic order, of which none was calculated, may be lower.", "r²SCAN can give a metal moments that are too large, or that the real one lacks, and can choose the wrong order."], "caution": "The crystal's structure or ground state is in some doubt; see the notes after the results.", "values": {"anisotropy_constant_MJ_per_m3": 0.15, "anisotropy_energy_meV_per_magnetic_atom": 0.054, "easy_axis": "c", "hard_axis": "a", "direction_is_clear_of_the_k_point_error": true, "orbital_moments_μB": {"spins along c": {"Ta": -0.003, "V": 0.015}, "spins along b": {"Ta": -0.001, "V": 0.0}}}, "structure": {"cell": {"a": 2.824, "c": 7.314}, "sites": [["Ta", "1a", 0, 0, 0], ["V", "1b", 0, 0, 0.5], ["Rh", "2h", 0.5, 0.5, 0.2715]], "relaxed_in": "r²SCAN", "starting_structure": "a calculated one from the Alexandria database"}, "ground_state": {"method": "r²SCAN", "program": "dft", "energy_above_hull_meV_per_atom": 58, "magnetic_order": "antiferromagnetic"}, "notes_on_the_results": {"notes": ["In the calculated order, spins are opposed in 1/4 of the V–V pairs at 2.82 Å and in half at 3.99 Å. The real crystal's pattern can be another.", "Spin–orbit coupling is added to the collinear state by second variation. In r²SCAN the spin moments within atomic spheres are V ±1.02 μB.", "The easiest direction is c. Spins along b cost 0.054 meV per magnetic atom more, and along a, the hardest, 0.112. The barrier between the first two is K = 0.147 MJ/m³, to within about 0.029 from the k-points and how they are summed. The order has less symmetry than the crystal, and this is for the domain whose spins are reversed by the shortest step along b and kept by that along a.", "In meV per magnetic atom, the energy along b less that along c is made of +0.051 from spin–orbit coupling in second variation with smearing, +0.001 from removing the smearing and +0.001 from the dipolar fields between the atoms (without a sample's shape). Half the change in each element's spin–orbit energy is Ta +0.024, V −0.029, Rh +0.054. That splits what two elements cause together equally between them, and would add up to the first part if second order were exact.", "Orbital moments are means over a site's atoms, projected on orthogonalised (Löwdin) atomic orbitals, in second variation, and positive where parallel to the atom's spin.", "The dipolar part is summed over the spin density of the run without spin–orbit coupling. It leaves out each atom's field on itself, taking an atom to be all the points that lie nearest to it.", "In its projected form, r²SCAN sees the spin density only along the direction that is being tested, so a tilt of the spins away from that direction has no exchange field.", "The finest k-mesh has 1,600 points. The directions' energies are summed on it by tetrahedra, which have no smearing but converge more slowly with the k-mesh. The density, the spin and orbital moments and the elements' shares have a Gaussian smearing of 0.1 eV. The PAW data and the cutoff, of 495 eV, are the defaults of the DFT code.", "The remaining notes are on the crystal's structure and ground state.", "In its magnetic order, a distortion shifts atoms by up to 0.05 Å, which is averaged out in the structure that is given."]}, "run_times": {"this_property": ["r²SCAN single point (16 atoms, 200 k-points, spin-polarised): 3.0 min on 8 vCPUs (Intel Xeon).", "NumPy and SciPy, dipolar sum over the spin density: 13 s on 8 vCPUs (Intel Xeon).", "r²SCAN single point with force-theorem magnetic anisotropy, continued from the converged state (16 atoms, 200 k-points, 1,600-point k-mesh for the non-self-consistent bands, spin-polarised): 18 min on 8 vCPUs (Intel Xeon).", "Together these used 2.8 vCPU-hours."]}}